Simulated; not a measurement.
{"formula": "MgCd4S5", "space_group": "I-4", "property": "point defect", "of": {"defect": "Mg on Cd's site"}, "method": {"name": "HSE06 supercell at one k-point, with the atoms held where r²SCAN+rVV10 left them after a search in PBEsol, and corrected for its size", "program": "VASP 6.6.1, with our DFT code for the band gap and the permittivities, and pydefect 0.10.1 for the correction"}, "notes": ["Charges from +2 to −2 were calculated, in a supercell of 50 atoms whose images lie 10.9 Å apart. There, at one mean-value k-point, away from Γ, VASP relaxed 14 defect structures with PBEsol, and then, with r²SCAN+rVV10, the best at each charge that the defect held. A relaxation stops, often at its first step in the second functional, once it is predicted to gain under 4 meV more in the first or 8 meV in the second, and that gain is counted. One that runs out of steps may have up to 50 meV left. The size correction (after Kumagai and Oba) uses a static permittivity of 8.2.", "VASP then ran HSE06 on one of the defect's structures and on the perfect cell, with the atoms held. Those are the states that were stable in r²SCAN or might become so, and the hybrid hasn't tested any other charge. The valence-band top is the perfect cell's highest level, moved by r²SCAN's step from its k-point to the true top, and the gap of 2.6 eV is HSE06's by our DFT code.", "An electron that might trap itself beside it wasn't sought. Only the nearest neighbours are listed, so longer bonds may be left out.", "The remaining notes are on the crystal's structure and ground state.", "The gap in r²SCAN+rVV10 is typically 20 to 30% too narrow, by our tests."], "caution": "Some of these results are doubtful; see the notes after them.", "values": {"host_band_gap_eV": 2.58, "stable_charges": [0], "transition_levels": []}, "structure": {"cell": {"a": 9.181, "c": 5.81}, "sites": [["Mg", "2a", 0, 0, 0], ["Cd", "8g", 0.1005, 0.2981, 0.5008], ["S", "2c", 0, 0.5, 0.25], ["S", "8g", 0.0966, 0.8053, 0.7585]], "relaxed_in": "r²SCAN+rVV10", "starting_structure": "a calculated one, made by putting other elements into a structure from the Materials Project or the Crystallography Open Database and relaxing it with the learned potential PET-OMat"}, "ground_state": {"method": "r²SCAN+rVV10", "program": "our DFT code", "energy_above_hull_meV_per_atom": 14, "magnetic_order": "none"}, "notes_on_the_results": {"notes": ["The defect is neutral at every Fermi level, with no level found in the gap. No positive state was found to be stable in the gap. No negative state was found to be stable in the gap.", "Counting from the valence-band top, the study from r²SCAN+rVV10's energies, in the same gap, has no level in the gap.", "At a charge of 0, it has 4 S at 2.47 Å, where Cd had 4 S at 2.53 Å.", "HSE06 often makes so wide a gap too narrow, by a few tenths of an eV or, in the widest, by over 2 eV, so levels may lie further from one edge or both than is given, and one just inside the true gap may be missed."], "on_the_method": {"known_error": "This sort of defect wasn't checked systematically, but donors' levels deeper than 0.1 eV were 0.3 eV from measured ones on average, and anion vacancies' 0.5 eV."}}, "run_times": {"this_property": ["Our DFT code, r²SCAN single point, 2 runs (10 atoms): 8 s (45 k-points) and 16 s (160 k-points) on 4 vCPUs (AMD EPYC).", "Our DFT code, r²SCAN single point with band energies, 2 runs (10 atoms, 45 k-points): 8 s (bands at 3 k-points) and 15 s (bands at 42 k-points) on 4 vCPUs (AMD EPYC).", "Our DFT code, HSE06 single point (10 atoms, 45 k-points): 36 s on 16 vCPUs (AMD EPYC).", "Our DFT code, r²SCAN single point with band energies (10 atoms, 5×5×5 k-mesh, bands at 4 k-points): 12 s on 4 vCPUs (AMD EPYC).", "Our DFT code, r²SCAN DFPT Γ-point phonons, permittivity and Born charges with their ground state (10 atoms, 81 k-points, further k-points of its own for the field's response): 50 s on 16 vCPUs (AMD EPYC).", "pydefect, finite-size charge corrections, 14 runs: 2 to 3 s each on 4 vCPUs (AMD EPYC), summing to 32 s.", "Its runs, timed or not, include those on the perfect crystal, and the semilocal search for the defect's structures."]}}